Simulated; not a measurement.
{"formula": "IrSb3", "space_group": "Im-3", "property": "sound speeds, the Debye temperature, and rough estimates of the thermal conductivity", "method": {"name": "Christoffel's equation for sound, starting from the crystal as relaxed in MS2", "program": "VASP 6.6.1", "run_in": "MS2", "by_quantity": ["Debye temperature, longitudinal speed of sound, transverse speed of sound: MS2, from the elastic constants"], "in_general": "The elastic constants, from strained cells in the ground state's own method, give the speeds and the Debye temperature. Cahill's model gives the conductivity of a glass, and Slack's formula a rough one for the crystal, with no scattering calculated and the anharmonicity guessed from Poisson's ratio. In our test on 51 measured crystals, with r²SCAN's elastic constants, Slack's was typically off by a factor of 2.6, either way. The ground state's own program gives the stresses. Our own scripts fit the elastic constants to them, and apply the published formulas."}, "values": {"longitudinal_sound_speed_of_a_polycrystal_in_km/s": 4.64, "shear_sound_speed_of_a_polycrystal_in_km/s": 2.68, "Debye_mean_of_the_sound_speeds_in_km/s": 2.97, "highest_sound_speed_in_any_direction_in_km/s": 4.88, "lowest_sound_speed_in_any_direction_in_km/s": 2.5, "acoustic_impedance_of_a_polycrystal_in_MRayl": 42.9, "Debye_temperature_from_the_elastic_constants_in_K": 302, "least_lattice_thermal_conductivity_at_300_K_by_Cahill's_model_in_W/(m_K)": 0.61, "lattice_thermal_conductivity_at_300_K_by_Slack's_formula_in_W/(m_K)": 8.5}, "structure": {"cell": {"a": 9.287}, "sites": [["Ir", "8c", 0.25, 0.25, 0.25], ["Sb", "24g", 0, 0.1543, 0.3397]], "relaxed_in": "MS2", "starting_structure": "a measured one from the Crystallography Open Database"}, "notes_on_the_results": {"notes": ["Sound, from the elastic constants by VASP's MS2: in a polycrystal 4.64 km/s lengthwise and 2.68 in shear, from a bulk modulus of 110 GPa, a shear modulus of 66.5 GPa and a density of 9.25 g/cm³. Its acoustic impedance is 42.9 MRayl.", "The three waves' speeds in km/s are 4.88, 2.50 and 2.50 along a. Over all directions they range from 2.50 to 4.88.", "Debye temperature: 302 K, from a mean speed of 2.97 km/s, which is over the single crystal's directions and weights the slowest waves most.", "Cahill's model gives 0.61 W/(m K) at 300 K for the conductivity that its lattice would have as a glass, which is roughly the least that it could have.", "Slack's formula gives 8.5 W/(m K) at 300 K, for 16 atoms in the primitive cell and a Grüneisen parameter of 1.49, which is only guessed from Poisson's ratio, 0.25. No scattering of phonons was calculated."]}, "run_times": {"this_calculation": ["The learned potential PET-OMat, finite-difference Hessian to precondition DFT's relaxation, 2 runs (16 atoms): 13 s each on 4 vCPUs (AMD EPYC).", "VASP, MS2 relaxation in a fixed cell for the elastic constants, 2 runs (16 atoms, 7×7×7 k-mesh): 82 min (8 steps) and 87 min (7 steps) on 32 vCPUs (AMD EPYC).", "Together these used 90 vCPU-hours."]}}